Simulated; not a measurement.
{"formula": "RuSiP3O11", "space_group": "R-3c", "property": "refractive index and optical absorption", "method": {"name": "r²SCAN by independent particles, moved to HSE06's gap, without excitons, local fields, phonons or spin–orbit coupling", "program": "dft", "known_error": "We have no test on magnets, and in our tests on 54 other crystals with direct gaps over 1.2 eV, it missed the refractive index measured below the gap by 3% on average."}, "notes": ["The onsets share the error of HSE06's gap. In our one test on a magnet of a 4d or 5d metal HSE06's gap was about 2 eV wider than the measured one, and in 44 magnetic insulators of 3d metals it missed by 0.7 eV on average.", "Coordinates of k are in the reciprocal axes of the conventional cell.", "The remaining notes are on the crystal's structure and ground state.", "r²SCAN can choose the wrong magnetic order, or give one to a crystal that really has none."], "caution": "Some of these results are doubtful; see the notes after them.", "structure": {"cell": {"a": 8.275, "c": 39.4}, "sites": [["Ru", "12c", 0, 0, 0.1588], ["Si", "12c", 0, 0, 0.04], ["P", "36f", 0.0012, 0.2956, 0.2865], ["O", "6b", 0, 0, 0], ["O", "18e", 0.2104, 0, 0.25], ["O", "36f", 0.0484, 0.2048, 0.5532], ["O", "36f", 0.0884, 0.2241, 0.8727], ["O", "36f", 0.096, 0.2315, 0.1891]], "relaxed_in": "r²SCAN", "starting_structure": "a calculated one from the Materials Project"}, "values": {"refractive_index_at_long_wavelengths": 1.68, "electronic_permittivity": 2.84, "refractive_index_at_589_nm": 1.72, "refractive_index_at_589_nm_by_polarisation": {"across c": 1.73, "along c": 1.69}, "birefringence_at_long_wavelengths": 0.015, "birefringence_at_589_nm": 0.032, "abbe_number": null, "onset_of_direct_absorption_at_1_per_μm_eV": 2.54, "onset_above_band_gap_eV": 0.05, "onset_of_direct_absorption_at_10_per_μm_eV": 5.41, "direct_absorption_at_589_nm_per_μm": 0, "efficiency_of_an_ideal_solar_cell_0.5_μm_thick_by_direct_absorption_percent": 5.5}, "ground_state": {"method": "r²SCAN", "program": "dft", "energy_above_hull_meV_per_atom": 19, "magnetic_order": "antiferromagnetic", "kind_of_order_is_decided_in_this_method": false}, "notes_on_the_results": {"notes": ["Every transition is moved up by 1.76 eV, which makes the least direct gap 2.54 eV, as in HSE06. The band gap in HSE06 is 2.49 eV, and without phonons nothing is absorbed between the two.", "The transition across r²SCAN's least direct gap, at a point near k = (0.29, 0.38, 0.33), is forbidden or nearly so: its Kane energy 2|p|²/m is under 0.01 eV. No transition at that point up to 3.0 eV higher has a mean Kane energy of 1 eV.", "Some polarisation reaches 1 per μm at 2.54 eV, and each has done so by 3.82 eV. But they don't all reach it at once until 5.44 eV. By axis, it is first reached at 2.54 eV across c and 3.82 eV along c.", "Up to 10 eV, the mean ε₂, smoothed, has 5 peaks, of which the lowest in energy and the most prominent are 0.14 at 4.7 eV, 0.67 at 6.0 eV, 2.0 at 7.9 eV and 1.7 at 9.1 eV.", "The mean index rises by 0.1244 from 656 to 486 nm, for an Abbe number of 5.7, which doesn't count, since the crystal absorbs at or near those wavelengths.", "Sunlight (AM1.5G) offers 6.4 mA/cm² above the band gap of 2.49 eV, of which a film 500 nm thick on a mirror, with no reflection at its front, absorbs 2.8 by direct transitions. With only the radiative loss of a perfect absorber with that gap, a film's efficiency would be 5.5%. That is as uncertain as the absorption near the edge.", "The shift exceeds the gap that it corrects, so the strength of the absorption near the edge is uncertain. Where that absorption is strong, the index is uncertain too, even at long wavelengths. In a magnet one shift for all transitions is crude, and those within an ion's own shell, which colour many such crystals, are missing.", "The remaining notes are on the crystal's structure and ground state.", "The magnetic order is undecided, since the lowest states are too close to rank with confidence.", "Without a U, the gap in r²SCAN of a compound with moments on an open d shell can be several times too narrow.", "The ground state leaves out spin–orbit coupling, which is strong on Ru, and can change or remove the moments, and with them the order and any gap."]}, "run_times": {"this_property": ["HSE06 single point with band energies (64 atoms, 16 k-points, bands at 4 k-points, spin-polarised): 2.2 min on 32 vCPUs (AMD EPYC).", "r²SCAN single point with independent-particle optics, 2 runs (64 atoms, 64 k-points, spin-polarised): 2.1 min (1 k-point for the optics, 99 empty bands) and 2.4 h (194 empty bands) on 16 vCPUs (AMD EPYC).", "Together these used 39 vCPU-hours."]}}